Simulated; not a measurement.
{"material": "amorphous As₁₃Te₈₇", "family": "selector and phase-change alloys", "design": {"base": "Te", "second": "As", "second_percent": 13, "third": null, "third_percent": 0, "fourth": null, "fourth_percent": 0}, "nominal_atomic_percent": {"As": 13.0, "Te": 87.0}, "method": "A learned potential (a NEP) made 4 melts of about 100 atoms at 1400 K. The DFT code then cooled them on r²SCAN+rVV10's own forces, from 1200 to 300 K at 14 K/ps under 0.3 GPa, at Γ, with large-core PAW datasets, a cutoff of 300 eV, a smearing of 0.15 eV, steps of 12 fs and a loose convergence of the electrons. It then relaxed the atoms and the volume at 0 K, with its usual datasets. The load was chosen to bring six trial glasses near their measured densities when a learned potential cooled them. So fast a quench leaves more disorder than a real glass has, and the composition may really crystallise or unmix. The DFT code calculated the cells in r²SCAN+rVV10 at Γ, without spin. A cell counts as relaxed if no force is over 0.15 eV/Å. A learned potential proposes how the ions follow a strain or a field, and directions in which it slides are pinned. That can leave one cell's modulus a fifth too high. The moduli are Voigt's averages, an upper bound. Neighbours are counted within 0.4 Å of the sum of their covalent radii but not across four-membered rings, and their means are over the atoms. The mean bond length averages each kind of bond's median. The formation energy is from the elements' crystals, in the same build and at the same cutoff but on their own k-meshes, with no correction. The electrons' responses are plain r²SCAN's. ε∞ and the Born charges are by perturbation theory, on a shifted 2×2×2 mesh. The spectrum is the DFT code's, of independent electrons on a 2×2×2 mesh, with the empty bands raised by HSE06's shift. Tauc's line is fitted where α is 100,000 to 400,000 per cm. The index is at 1550 nm, from that spectrum alone. The index leaves out the defects' absorption, below the Tauc gap or under 0.25 eV in r²SCAN. From that cut up to the foot of the range of Tauc's fit, or to 0.2 eV above the cut if that is higher, ε₂ is capped by a curve of Tauc's form, (1 − cut/E)², which is scaled to meet the spectrum there, so that ε₂ falls to zero with no step. That shape is a choice. The index's standard error holds the cut and the cap still. A nearly gapless cell's index can be a fifth from the others'. The gap between a cell's HSE06 levels is left out where its gap at Γ in r²SCAN+rVV10 is under 0.25 eV, as such a cell may have a lower state with spin. In plain r²SCAN the mean gap of the cells whose HSE06 gaps are given is 0.67 eV at Γ, but 0.44 eV on the spectrum's mesh, so a gap at Γ can overstate a cell's band gap.", "check_against_measurements": "None of these values has been checked against measurements.", "density_g_per_cm3": {"mean": 5.52, "standard_error": 0.032, "cells": 4}, "youngs_modulus_gpa": null, "refractive_index": {"mean": 4.47, "standard_error": 0.191, "cells": 4}, "static_dielectric_constant": {"mean": 25.596, "standard_error": 1.326, "cells": 2}, "tauc_gap_ev": {"mean": 0.731, "standard_error": 0.093, "cells": 4}, "mean_coordination": {"mean": 2.224, "standard_error": 0.029, "cells": 4}, "mean_bond_length_angstrom": {"mean": 2.755, "standard_error": 0.005, "cells": 4}, "formation_energy_ev_per_atom": {"mean": 0.116, "standard_error": 0.001, "cells": 4}, "reuss_lower_bound_on_youngs_modulus_gpa": null, "neighbours": {"As": {"As": {"number": 0.423, "median_distance_angstrom": 2.492}, "Te": {"number": 2.577, "median_distance_angstrom": 2.649}}, "Te": {"As": {"number": 0.383, "median_distance_angstrom": 2.649}, "Te": {"number": 1.726, "median_distance_angstrom": 2.812}}}, "spectrum": {"note": "Near and below the gap it includes the defect states that so fast a quench leaves. There one cell's transition can dominate, and so coarse a mesh can exaggerate it.", "photon_energy_ev": [0.2, 0.7, 1.2, 1.7, 2.2, 2.7, 3.2, 3.7], "epsilon_2": [0.0, 2.412, 7.749, 15.8, 19.375, 18.735, 15.534, 11.921]}, "each_cells_hse06_gap_between_levels_at_gamma_ev": [0.972, 1.039, 0.892, null], "hse06_shift_of_the_spectrum_ev": 0.316, "each_cells_refractive_index": [4.268, 4.244, 5.002, 4.323], "notes_on_the_results": {"why_null": "Values of youngs_modulus_gpa and reuss_lower_bound_on_youngs_modulus_gpa that aren't known to be sound are left out.", "remarks": ["Cell 3 gave no response to a field. Its gap in r²SCAN is under 0.25 eV, at Γ or on a 2×2×2 mesh, which is too narrow for a response to a field.", "Cell 4 gave no response to a field. Its gap in r²SCAN is under 0.25 eV, at Γ or on a 2×2×2 mesh, which is too narrow for a response to a field.", "HSE06's highest filled and lowest empty levels at Γ may be a defect's.", "HSE06's shift is how much further apart it puts the six levels on each side of the gap, on average, than r²SCAN does.", "Tauc's line is fitted to the cells' mean r²SCAN spectrum of independent electrons, raised by HSE06's shift, where α is 100,000 to 400,000 cm⁻¹.", "The cells that have a spectrum have a mean density of 5.520 g/cm³.", "These cells' mean spectrum absorbs at the index's wavelength (α is about 20,000 cm⁻¹, before any cap), so that figure is the real part.", "The index depends on the place and the shape of its cut. With a linear ramp from 0.2 eV below the cut to 0.2 eV above it, in place of the cap, it would be 4.536."]}, "run_times": ["melt and quench on a learned NEP in LAMMPS, and an anneal on PET-MAD-S 1.6, of which only 4 hot melts are used here, 6 runs (97 to 104 atoms): 814 to 1,129 s each on 4 vCPUs (Intel Xeon).", "r²SCAN+rVV10 dynamics in the DFT code, for one of a quench's four stages, 16 runs (97 to 104 atoms): 1,786 to 5,974 s each on 16 vCPUs (AMD EPYC, Intel Xeon).", "r²SCAN+rVV10 relaxation, 4 runs (97 to 104 atoms): 235 to 538 s each on 8 vCPUs (AMD EPYC, Intel Xeon).", "r²SCAN+rVV10 elastic constants in the DFT code, with the ions' moves proposed by the learned potential PET-MAD-S 1.6, 4 runs (97 to 104 atoms): 260 to 728 s each on 16 vCPUs (Intel Xeon).", "r²SCAN optical spectrum and HSE06 levels in the DFT code, 4 runs (97 to 104 atoms): 126 to 533 s each on 16 vCPUs (AMD EPYC, Intel Xeon).", "r²SCAN response to a field in the DFT code, with no result as it ran out of memory: 107 s on 16 vCPUs (AMD EPYC).", "r²SCAN response to a field in the DFT code (104 atoms): 835 s on 32 vCPUs (Intel Xeon).", "r²SCAN+rVV10 force constants in the DFT code, along moves proposed by the learned potential PET-MAD-S 1.6, 2 runs (97 to 104 atoms): 173 to 189 s each on 16 vCPUs (AMD EPYC).", "r²SCAN response to a field in the DFT code (97 atoms): 492 s on 16 vCPUs (AMD EPYC)."]}